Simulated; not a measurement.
{"formula": "Sc2MgSi2", "space_group": "P4/mbm", "property": "surface energy and work function", "of": {"face": "(2 0 1)", "termination": "Si, with Sc at 0.25 Å beneath it as cut"}, "method": {"name": "r²SCAN on a slab", "program": "dft", "known_error": "In our r²SCAN tests, work functions were 0.2 eV too low on average and up to 0.7 (37 faces of 16 crystals), and five elements' mean surface energies within 21% of measurement; compounds' are untested."}, "notes": ["The surface stress is rough: in our test on one face of a metal, it went from 0.8 to 1.9 N/m with the mesh and the thickness.", "The cut breaks 16.7 Sc–Si (2.78 to 2.87 Å), 11.1 Sc–Mg (3.21 Å), 8.3 Sc–Sc (3.45 to 3.58 Å) and 5.6 Mg–Si (2.74 Å) bonds per nm², for the two new faces together.", "The slab is bare and stoichiometric. A learned potential (PET-OMat) chose its cut and starting positions, from which r²SCAN relaxed it. A reconstruction may have been missed, and no other thickness was tried."], "values": {"surface_energy_J_per_m2": 1.4, "work_function_eV": 3.96, "tensile_surface_stress_averaged_over_directions_N_per_m": 1.0, "outer_atoms_move_out_from_slab_middle_A": {"Si": 0.02}}, "structure": {"cell": {"a": 6.882, "c": 3.935}, "sites": [["Sc", "4g", 0.1772, 0.6772, 0], ["Mg", "2b", 0, 0, 0.5], ["Si", "4h", 0.3795, 0.8795, 0.5]], "relaxed_in": "r²SCAN", "starting_structure": "a calculated one, made by putting other elements into a structure from the Materials Project or the Crystallography Open Database and relaxing it with the learned potential PET-OMat", "slab": {"atoms": 40, "thickness_A": 10.4, "surface_cell": {"a": 6.88, "b": 10.45, "gamma": 90.0}}}, "ground_state": {"method": "r²SCAN", "program": "dft", "energy_above_hull_meV_per_atom": 0, "magnetic_order": "none"}, "run_times": {"this_property": ["The learned potential PET-OMat, first guess at the structure, which DFT may not use (10 atoms): 7 s on 4 vCPUs (Intel Xeon).", "The learned potential PET-OMat, screening and relaxations of candidate slabs, 3 runs (at most 112 atoms): from 27 s (1 face) to 4.0 min (11 faces) on 16 vCPUs, summing to 5.0 min.", "r²SCAN relaxation in a fixed cell, 2 runs (40 atoms, cell with vacuum): 30 s (30 k-points, 4 steps) and 42 s (24 k-points, 6 steps) on 16 vCPUs (AMD EPYC).", "r²SCAN single point, 5 runs: from 61 s (20 atoms, 560 k-points) to 1.8 min (40 atoms, 48 k-points, cell with vacuum) on 4 vCPUs, summing to 6.9 min.", "r²SCAN relaxation in a fixed cell, 3 runs (cell with vacuum): from 39 s to 95 s (both of those: 30 atoms, 40 k-points, 5 steps) on 16 vCPUs (Intel Xeon), summing to 3.3 min.", "r²SCAN single point, 4 runs: from 11 s (10 atoms, 1,120 k-points) to 73 s (30 atoms, 84 k-points, cell with vacuum) on 16 vCPUs, summing to 3.2 min.", "Together these used 3.8 vCPU-hours.", "These runs were for 5 cuts of its faces together."]}}